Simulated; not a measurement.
{"film": "amorphous InGaZnO₄", "defect": "one added H", "series": "Added H atoms in amorphous InGaZnO₄, from site to site", "method": "Plane-wave PAW DFT in our DFT code, at the one k-point (¼, ¼, ¼) and at the film's own fixed lattice. r²SCAN found the structures, with the middle of a smooth cutoff at 330 eV in the searches and then at 540 eV. HSE06, DD-PBE0 and HISS are single points at those structures, at 510 eV. DD-PBE0 has 1/ε∞ = 0.276 of exact exchange, by the film's calculated ε∞, and HISS is a double range-separated hybrid. An even number of electrons was relaxed without spin, and then tested for a lower magnetic state in r²SCAN, but in the hybrids only at saddles with a narrow gap. \"HSE06, relaxed\" is no single point, but has each structure converged again in HSE06. At each charge DFT relaxed starting structures about the site, and for a full shell that stayed there a learned potential proposed more. The lowest form at the site was taken, which needn't be the lowest in the cell. Where hops were searched, it then settled, step by step, into any lower minimum that it reaches with its electrons kept, either over less than 0.2 eV or, if that minimum is no hop away, by a way no higher than its lowest hop. Values are for the settled form unless they say otherwise. H was searched throughout one sphere, of radius 3.5 Å about an O, so its forms lie at different places. At +1 it's a hydroxyl. At −1 it was searched as H⁻ on metal, and separately as a hydroxyl beside two electrons that metals trap within 4.2 Å of the H, and a level takes the lower of those in each method unless it says otherwise. That second search mostly began by drawing two metals together as the O between them made way. It had no learned potential, hops or settling, so how fast its form arises is unknown, and charge 0 wasn't started from it. A formation energy has the Fermi level at the conduction edge, counts O from ½O₂ and H from ½H₂ at rest, and has Kumagai and Oba's correction for a charge's images. A level (q/q′) is the Fermi level at which those charges tie. Levels are counted from the same method's conduction edge in the perfect cell, with its atoms at rest, so a negative one is in the gap and a positive one in the band. That edge is at Γ, from a 2×2×2 mesh. Electrons that spread over more than a quarter of the atoms are the band's, and give no value. Atoms' shares and charges, lengths and harmonic wavenumbers are r²SCAN's. A free energy adds the ideal gas and three modes for each atom that comes or goes, and no other change in the film's vibrations or edges. To see whether the glass itself had relaxed, each full shell's form was undone, with any missing O put back in the best of up to 25 holes. A form one hop away wasn't, and may include such a gain. It's the end of one of the lowest few hops, and others may end lower. In, Ga and Zn count as bonded to O within 2.65, 2.35 and 2.5 Å, and to H within 2.45, 2.2 and 2.25. A bond to O is broken or made if it passes that by 0.15 Å on both sides. Coordinates are in Å from the O, the vacant site, the H or the middle of two H.", "film's_making": "The film is modelled by 8 cubic, periodic and stoichiometric cells of 168 atoms, with no surface and no hydrogen of their own. A learned potential cooled each from a melt, at 10 K/ps from 1,900 to 700 K, at no pressure. r²SCAN relaxed the cells to zero pressure, though a cube keeps a shear stress of about 1 GPa, and aged them: it put a vacancy (neutral, and +2) or a proton at each O, or a hydride beside each metal atom, relaxed, undid that and relaxed again, and kept any form that was over 0.04 eV lower with no O–O or metal–metal bond. A wider search can still find lower ones. A sputtered or ALD film isn't made so, and its structure may differ.", "known_errors": "At 34 sites r²SCAN's search was repeated with twice the effort and another seed. Of their 60 forms, 49 kept their energy within 0.05 eV. Seven came out lower, by up to 0.4 eV (about 30% of r²SCAN's gap), and four higher, by up to 0.75. Forms in five compositions were relaxed again in cells eight times as large, in r²SCAN at the lower cutoff and with no new search. Some bare vacancies then gave their electrons to the band, and fell by 0.4 to 1.5 eV (30% of r²SCAN's gap or more), so the small cell can hold forms that a film wouldn't. They were all three neutral ones whose filled level lay within 0.3 eV of the conduction edge, three of 13 from there to 0.7, and seven of nine at +1 within 0.6, but none of 13 deeper forms. With electrons kept at the defect, 39 levels moved by 0.05 eV (root mean square; 4% of that gap), and 81 formation energies by 0.06, but 20 others, in which more than five atoms move over 0.5 Å, by 0.18 (15%). At the same structures, 16 r²SCAN levels differed in VASP by 0.04 eV, and 40 formation energies by 0.07 (root mean squares; 3 and 5% of the gap). From each method's conduction edge, 29 levels lay on average 0.57 eV higher in r²SCAN than in the RPA with G₀W₀'s edge, and 0.40 higher in HSE06 (19 and 14% of G₀W₀'s gap). DD-PBE0's and HISS's differed from the RPA's by 2 and 5% of it (root mean squares), though their gaps are 17% wider. Those tests were made before the hydroxyl was searched at −1. With about twice the starts its energy stayed within 0.05 eV at 17 of 24 sites, fell at six, by up to 0.3 eV (about 25% of r²SCAN's gap), and rose at one, by 0.4. A site then also starts from the whole cell's other minima, which lowered about one in eight, by a median of 0.3 eV and up to 1.2. Others may be missed by as much. In cells eight times as large, 20 forms with two electrons trapped beside one H were relaxed again too. Five of the nine whose filled level lay over r²SCAN's conduction edge or within 0.3 eV of it gave them to the band, but none of 11 deeper ones. With their electrons kept, their levels moved by 0.05 eV (root mean square; 3% of r²SCAN's gap). With the hydroxyl, 13 r²SCAN levels differed in VASP by 0.02 eV (2% of the gap), and 11 lay on average 0.57 eV over the RPA's, HSE06's 0.36 over, DD-PBE0's 0.04 under and HISS's 0.06 over (19, 12, 1 and 2% of G₀W₀'s gap). The correction for images puts its whole charge at the H, which by a model of two point charges lowers its level by about 0.02 eV.", "lab_check": "We found no measured thermodynamic level or formation energy of this defect in an amorphous film, so those and their trends with composition are unchecked. r²SCAN and HSE06 make H a shallow donor in crystalline ZnO, In₂O₃ and β-Ga₂O₃, as H or muonium is observed to be, while DD-PBE0 and HISS put its (+1/−1) level 0.3 eV under β-Ga₂O₃'s conduction edge. In dense amorphous InGaZnO₄ each method makes the lowest H⁺ stabler than the lowest H⁻ up to the conduction edge, in all eight cells, and in HSE06 no neutral atom was stable at any of 58 sites, as measured carriers and muons imply. A hydroxyl beside two trapped electrons, which was searched after that check, is stabler than the cell's lowest H⁺ at the edge in one of them in DD-PBE0 and HISS, and in none in r²SCAN or HSE06. With no bar set, H⁻'s filled level there (at the 50 or so sites where it stood out from the valence band) was on average 27% shallower in HSE06 than a measured state that grows with H but may be OH's, and 3 to 6% deeper in HISS and DD-PBE0. Five of hydrogen's harmonic wavenumbers in crystalline ZnO and In₂O₃ were 5.3% from measured ones in r²SCAN (root mean square, with the stretches' anharmonicity taken out), which just misses our bar of 5%. HSE06's gap of amorphous InGaZnO₄ is 21% under measured ones, and DD-PBE0's and HISS's are 8 to 9% over.", "cell": {"atoms": "In24 Ga24 Zn24 O96", "side_Å": 12.92, "film's_density_g/cm³": 5.84}, "site": "cell 8, site 114, an O that was chosen at random, apart from its cell's others", "cell's_gap_eV": {"r²SCAN": 1.45, "HSE06": 2.57, "DD-PBE0": 3.51, "HISS": 3.45, "HSE06, relaxed": 2.63}, "calculated_static_permittivity_in_the_correction": 13.1, "charges": [{"charge": "+1", "starting_structures": "63, of which 10 went to another place or bonding", "hydrogen_is": "a hydroxyl", "hydrogen": [{"nearest_O_Å": 0.963, "next_O_Å": 2.54, "between_those_O_Å": 2.77, "nearest_O's_metals": "In at 2.12 Å (6 O), In at 2.13 Å (6 O)", "Bader_charge_e": 0.58}], "from_the_chosen_site_Å": 3.76, "film's_change": {"furthest_move": "Ga by 1.00 Å", "move_over_0.5_Å": "1 Ga and 1 In", "bonds_broken": "2 In–O and 1 Ga–O", "bonds_made": "2 In–O and 2 Ga–O"}, "atoms_within_3.5_Å_xyz": "H 0.00 0.00 0.00; O -0.70 -0.06 -0.66; O 0.63 -2.45 -0.25; In -1.48 1.89 -1.01; O -0.28 2.55 0.55; In -1.16 -2.05 -1.22; O -1.14 0.37 2.49; Ga -2.57 -0.12 1.53; Ga 2.20 -1.81 -1.00; O 3.14 -0.38 -0.22; O 1.32 -1.33 -2.61; O 0.25 1.72 -2.71; O -3.00 1.21 0.30; O -2.74 -1.71 0.54; O 1.72 -0.98 2.64; Zn -0.65 2.32 2.43", "H's_wavenumbers_cm⁻¹": [3796, 887, 522], "formation_energy_eV": {"r²SCAN": -1.23, "HSE06": -1.03, "DD-PBE0": -0.65, "HISS": -0.73, "HSE06, relaxed": -1.02}, "of_which_the_images'_correction_in_r²SCAN_eV": 0.1, "to_add_for_a_free_energy_eV": {"for its H, against 0.05 bar of H₂": {"100 °C": 0.44}}}, {"charge": "0", "searched_without": "any start from the hydroxyl beside trapped electrons, which with one electron may be a form too, and the lowest", "starting_structures": "2, of which 2 gave electrons to the conduction band", "no_form": "r²SCAN found none here, and the hybrids weren't tried."}, {"charge": "−1", "searched_as": "H⁻ on metal", "starting_structures": "45, of which 6 went to another place or bonding and 2 gave electrons to the conduction band", "hydrogen_is": "H on metal", "hydrogen": [{"nearest_O_Å": 2.493, "its_metals": "In at 1.87 Å (5 O), Ga at 1.87 Å (4 O)", "Bader_charge_e": -0.47}], "from_the_chosen_site_Å": 2.86, "film's_change": {"furthest_move": "O by 1.78 Å", "move_over_0.5_Å": "2 O", "bonds_broken": "2 In–O", "bonds_made": "1 In–O and 1 Ga–O"}, "atoms_within_3.5_Å_xyz": "H 0.00 0.00 0.00; In 1.78 -0.21 -0.53; Ga -0.83 -0.46 1.61; O -2.08 -1.29 0.47; O 0.50 -1.71 2.00; O -0.22 1.11 2.46; O 2.44 0.61 1.26; O -1.18 2.46 -0.83; O 1.76 1.90 -1.25; O 1.78 -2.44 -0.37; O 1.34 -0.93 -2.59; Ga -1.82 -2.41 -0.93; Ga 0.53 3.08 -0.58; Ga 1.59 0.98 2.79", "H's_wavenumbers_cm⁻¹": [1420, 900, 696], "highest_filled_Kohn–Sham_level_with_over_8%_on_H,_where_near_or_over_the_valence_edge_eV": {"HSE06": -2.3, "DD-PBE0": -3.23, "HISS": -3.15, "HSE06, relaxed": -2.32}, "formation_energy_eV": {"r²SCAN": 1.18, "HSE06": 1.0, "DD-PBE0": 0.58, "HISS": 0.6, "HSE06, relaxed": 0.97}, "of_which_the_images'_correction_in_r²SCAN_eV": 0.09, "to_add_for_a_free_energy_eV": {"for its H, against 0.05 bar of H₂": {"100 °C": 0.3}}}, {"charge": "−1", "searched_as": "a hydroxyl beside two trapped electrons", "starting_structures": "93, of which 39 gave electrons to the conduction band, 5 went to another place or bonding and 2 trapped their charge elsewhere in the film", "hydrogen_is": "a hydroxyl", "hydrogen": [{"nearest_O_Å": 0.987, "next_O_Å": 1.77, "between_those_O_Å": 2.73, "nearest_O's_metals": "Ga at 1.89 Å (4 O), In at 2.25 Å (6 O)", "Bader_charge_e": 0.63}], "trapped_electrons": {"of_the_highest_filled_level": "Ga with 4 O has 26% (and gains 0.75 e), In with 5 O has 9% (and gains 0.28 e)", "closest_of_those_metals": "Ga–In at 2.74 Å, against 3.04 in the perfect film"}, "from_the_chosen_site_Å": 1.82, "film's_change": {"furthest_move": "O by 1.14 Å", "move_over_0.5_Å": "2 O", "bonds_broken": "1 In–O and 1 Ga–O", "bonds_made": "2 Ga–O"}, "atoms_within_3.5_Å_xyz": "H 0.00 0.00 0.00; O 0.42 -0.83 0.33; O -0.38 1.68 -0.41; Ga 0.11 -1.15 2.17; Ga 1.33 2.36 -0.17; In 2.61 -0.95 -0.17; O 2.51 1.14 -0.87; O 0.66 0.41 3.00; Ga -1.77 2.58 0.49; Zn -1.21 2.03 -2.19; Ga -1.12 -3.02 -0.34; O 2.14 -1.66 -2.18", "H's_wavenumbers_cm⁻¹": [3300, 1095, 834], "trapped_electrons'_Kohn–Sham_level_eV": {"r²SCAN": 0.08, "HSE06": -0.36, "DD-PBE0": -1.16, "HISS": -0.74, "HSE06, relaxed": -0.73}, "formation_energy_eV": {"r²SCAN": 0.99, "HSE06": 0.82, "DD-PBE0": 0.47, "HISS": 0.68, "HSE06, relaxed": 0.76}, "of_which_the_images'_correction_in_r²SCAN_eV": 0.07, "to_add_for_a_free_energy_eV": {"for its H, against 0.05 bar of H₂": {"100 °C": 0.44}}, "relaxed_at_+1,_in_r²SCAN_at_the_lower_cutoff": {"over_the_form_given_at_+1_eV": 0.61, "film's_furthest_atom_from_its_first_place_Å": 0.58}}], "level_(+1/−1)_from_the_conduction_edge_eV": {"r²SCAN": 1.11, "HSE06": 0.93, "DD-PBE0": 0.56, "HISS": 0.67, "HSE06, relaxed": 0.89}, "that_level_with_each_form_at_−1_eV": {"searched as H⁻ on metal": {"r²SCAN": 1.21, "HSE06": 1.02, "DD-PBE0": 0.61, "HISS": 0.67, "HSE06, relaxed": 0.99}, "searched as a hydroxyl beside two trapped electrons": {"r²SCAN": 1.11, "HSE06": 0.93, "DD-PBE0": 0.56, "HISS": 0.71, "HSE06, relaxed": 0.89}}, "stable_charge_at_the_conduction_edge,_before_any_hop": {"r²SCAN": "+1", "HSE06": "+1", "DD-PBE0": "+1", "HISS": "+1", "HSE06, relaxed": "+1"}, "those_methods_agree_on_it": true, "notes": ["At charge +1, it settled outside the places or the bonding that were searched, and the values are for where it went.", "In the first form at −1, the film doesn't go back once the defect is undone, but in r²SCAN stays 0.06 eV over where it began.", "In the second form at −1, in r²SCAN, the highest filled level lies over the conduction edge or within 0.3 eV of it, so in a larger cell the band may take its electrons.", "In the second form at −1, the film doesn't go back once the defect is undone, but in r²SCAN stays 0.06 eV over where it began."], "note_on_the_runs": "A run of rough relaxations has up to four, with the time of all and the steps of the longest.", "run_times": ["rough r²SCAN relaxations of a search, in our DFT code, 35 runs (168 to 169 atoms): 45 to 637 s each on 8 vCPUs (AMD EPYC).", "relaxations with a learned potential, and not DFT, 2 runs (169 atoms): 3 to 5 s each on one shared H100.", "r²SCAN relaxation and single point, in our DFT code, 5 runs (168 to 169 atoms): 247 to 335 s each on 8 vCPUs (AMD EPYC, Intel Xeon).", "single points in HSE06, DD-PBE0, HISS, with the search for lower states, in our DFT code, 3 runs (168 to 169 atoms): 41 to 57 s each on one H200.", "HSE06 relaxation and single point, in our DFT code, 3 runs (168 to 169 atoms): 21 to 46 s each on one H200.", "r²SCAN force constants by finite differences, in our DFT code, 3 runs (169 atoms): 187 to 556 s each on 8 vCPUs (AMD EPYC, Intel Xeon).", "the molecule H₂ in each method, in our DFT code (2 atoms): 114 s on 8 vCPUs (AMD EPYC).", "rough r²SCAN relaxations of a search, in our DFT code, 26 runs (168 to 169 atoms): 137 to 1,737 s each on 4 vCPUs (AMD EPYC, Intel Xeon).", "single points in HSE06, DD-PBE0, HISS, with the search for lower states, in our DFT code (169 atoms): 47 s on one H100.", "HSE06 relaxation and single point, in our DFT code (169 atoms): 35 s on one H100.", "r²SCAN relaxation and single point, in our DFT code (168 atoms): 18 s on one H100.", "single points in r²SCAN, HSE06, DD-PBE0, HISS, with the search for lower states, in our DFT code (168 atoms): 133 s on one H100.", "single points in HSE06, with the search for lower states, in our DFT code (168 atoms): 36 s on one H200."]}